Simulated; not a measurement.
{"formula": "LiCrGe2O6", "space_group": "P2_1/c", "property": "magnetic ordering temperature, exchange couplings and magnons", "method": {"name": "r²SCAN+U (U = 1 eV on Cr) fit to collinear orders' energies, with a classical Monte Carlo", "program": "The DFT code and UppASD 6.0.2", "known_error": "On oxides and fluorides with a U it was mostly too low, and came within a quarter of the measured ordering temperature for 7 of 9 in our first test but only 1 of 11 in a second, where it gave 0.1 to 2 times the measured one, and it was far too high for a ferromagnetic iodide."}, "notes": ["These values belong to the calculated collinear order, which may well not be the real one, and another order would have others.", "The couplings are from the energies of collinear orders, with the relaxed crystal held. 14 runs were made, in cells of up to 80 atoms. The k-meshes have 12 to 24 points.", "The model leaves out anisotropy, which can hold a collinear order against a small gain.", "The Curie–Weiss temperature is much rougher than an ordering temperature, and can have the wrong sign where couplings compete.", "A coupling's neighbours are the number of such pairs that an atom of its first site has, on average.", "With the same couplings, quantum spins S would have mean-field and Curie–Weiss temperatures (S + 1)/S times as large as these classical ones.", "With a U the couplings and magnons may still be too strong. Classical spins order too low, which can hide that in the temperature.", "The remaining notes are on the crystal's structure and ground state.", "In our tests on oxides, the gap in r²SCAN with a U missed measured ones by 0.5 eV on average, and was about as often too wide as too narrow.", "r²SCAN+U can choose the wrong magnetic order, or give one to a crystal that really has none."], "caution": "Some of these results are doubtful; see the notes after them.", "structure": {"cell": {"a": 9.528, "b": 8.738, "c": 5.349, "beta": 103}, "sites": [["Li", "4e", 0.2439, 0.0097, 0.461], ["Cr", "4e", 0.2486, 0.6593, 0.4599], ["Ge", "4e", 0.0548, 0.1588, 0.8259], ["Ge", "4e", 0.4527, 0.1558, 0.2284], ["O", "4e", 0.1126, 0.1863, 0.1603], ["O", "4e", 0.133, 0.5048, 0.2428], ["O", "4e", 0.1359, 0.6679, 0.7403], ["O", "4e", 0.3575, 0.6667, 0.1823], ["O", "4e", 0.3817, 0.2079, 0.4939], ["O", "4e", 0.3855, 0.5257, 0.6713]], "relaxed_in": "r²SCAN+U (U = 1 eV on Cr)", "starting_structure": "a measured one from the Crystallography Open Database"}, "values": {"curie_temperature_K": null, "mean_field_temperature_K": null, "curie_weiss_temperature_K": 12, "model_keeps_the_order": false, "magnon_bandwidth_meV": null, "mean_spins_with_what_they_induce_μB": {"Cr": 3.0}, "chief_couplings": [{"pair": "Cr–Cr", "distance_Å": 3.11, "neighbours": 2, "J_meV": 1.43}, {"pair": "Cr–Cr", "distance_Å": 5.35, "neighbours": 2, "J_meV": 0.04}, {"pair": "Cr–Cr", "distance_Å": 5.47, "neighbours": 1, "J_meV": 0.13}, {"pair": "Cr–Cr", "distance_Å": 5.59, "neighbours": 1, "J_meV": -0.59}, {"pair": "Cr–Cr", "distance_Å": 6.46, "neighbours": 2, "J_meV": 0.09}, {"pair": "Cr–Cr", "distance_Å": 6.63, "neighbours": 1, "J_meV": 0.12}, {"pair": "Cr–Cr", "distance_Å": 6.71, "neighbours": 2, "J_meV": 0.11}]}, "measured": ["The measured magnetic order is antiferromagnetic, at low temperature (quoted by Janson et al., arXiv:1402.5054, 2014).", "The measured Néel temperature is 4.8 K (quoted by Janson et al., arXiv:1402.5054, 2014).", "The measured Weiss temperature is −6.5 K (quoted by Janson et al., arXiv:1402.5054, 2014).", "A real order can be non-collinear, or repeat over a longer distance than any of the few arrangements that are calculated.", "A measured Weiss temperature is the intercept of a fit, and depends on the range that is fitted and on the crystal field as well as on the exchange.", "Measured: Curie-Weiss temperature -6.5 K."], "ground_state": {"method": "r²SCAN+U", "program": "dft", "energy_above_hull_meV_per_atom": 29, "magnetic_order": "ferromagnetic", "kind_of_order_is_decided_in_this_method": false}, "notes_on_the_results": {"notes": ["They are fitted to E = −Σ J e·e over pairs of unit vectors, so a positive J favours parallel spins. There are 7 couplings, out to 6.7 Å, which take in those of longer bonds. The fit misses the energies by 0.00 meV per spin, where those energies span 3.6 meV per spin. One of the orders lies 0.29 meV per spin below the calculated order.", "All of one atom's couplings add up to: Cr +2.99 meV.", "Cooled in UppASD, the model ends in another collinear order, 0.29 meV per spin below this order. That gain is 16.4% of the cooled state's energy. In that state the Cr–Cr pairs at 5.59 Å that are parallel in this order have a mean cosine of −1.00, and the Cr–Cr pairs at 6.46 Å that are parallel in this order have a mean cosine of −1.00.", "In a classical Monte Carlo (UppASD) the cooled state orders at 6.7 K, against 14 K in mean field. Since that state isn't the collinear order that was calculated, neither of its temperatures is given as a value.", "The remaining notes are on the crystal's structure and ground state.", "The magnetic order is undecided, since the lowest states are too close to rank with confidence.", "The gap depends on the order: in r²SCAN+U and on the same k-points, another state, with opposed spins and no net moment, has a gap that is 0.13 eV wider."]}, "run_times": {"this_property": ["r²SCAN+U single point, 14 runs (spin-polarised): from 13 s (80 atoms, 12 k-points) to 66 s (80 atoms, 18 k-points) on 16 vCPUs, summing to 8.5 min.", "UppASD, classical Heisenberg Monte Carlo temperature scan with the model's ground state (4 spins and 22 couplings per cell, supercells of some thousands of spins): 19 s on 16 vCPUs (Intel Xeon).", "Together these used 2.3 vCPU-hours."]}}